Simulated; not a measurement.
{"formula": "Ba(BrO3)2·H2O", "space_group": "C2/c", "property": "Seebeck coefficient against doping and temperature", "of": {"carriers": "holes"}, "method": {"name": "Boltzmann equation at a constant relaxation time, on HSE06's bands with spin–orbit coupling", "program": "The DFT code and BoltzTraP2 26.3.1", "known_error": "In our only tests with gaps over 1 eV in r²SCAN, on three oxides and TiCoSb, whose gaps reach 2.2 eV, it fell short of all 14 measured coefficients, typically by a third. Our tests had bands that were fitted to HSE06's levels at fewer k-points."}, "notes": ["Each mass is that of one parabolic band with as many holes and the same conductivity or Seebeck coefficient.", "The values without an axis are for grains of all orientations side by side. In so low a symmetry the axes are the conductivity's principal ones, which are found anew at each doping and temperature.", "While one sign of carrier conducts, the coefficient depends on how the relaxation time changes with energy, and not on its length. The second set of values has scattering in proportion to the density of states, which in doped crystals missed measurements by more, nearly always falling short, and sometimes had the wrong sign.", "Doping only moves the Fermi level in the static crystal's bands, which is crude at 10²¹ per cm³. Phonon drag and polarons are left out, and whether the crystal can be so doped or so heated isn't calculated.", "The remaining notes are on the crystal's structure and ground state.", "The gap in r²SCAN is typically 20 to 30% too narrow, by our tests."], "caution": "Some of these results are doubtful; see the notes after them.", "structure": {"cell": {"a": 12.872, "b": 7.937, "c": 9.061, "beta": 131.64}, "sites": [["Ba", "4e", 0, 0.1404, 0.25], ["H", "8f", 0.0373, 0.2703, 0.8631], ["Br", "8f", 0.1909, 0.4716, 0.6916], ["O", "4e", 0, 0.8003, 0.25], ["O", "8f", 0.1011, 0.3485, 0.105], ["O", "8f", 0.1459, 0.0313, 0.6319], ["O", "8f", 0.189, 0.408, 0.5148]], "relaxed_in": "r²SCAN", "starting_structure": "a measured one from the Crystallography Open Database"}, "values": {"net_doping_per_cm3": [1e+18, 1e+19, 1e+20, 1e+21], "seebeck_coefficient_microvolt_per_K": {"300 K": [760, 561, 363, 165], "600 K": [807, 608, 410, 210], "900 K": [834, 636, 437, 237]}, "seebeck_coefficient_with_scattering_by_density_of_states_microvolt_per_K": {"300 K": [727, 528, 330, 136], "600 K": [789, 591, 393, 195], "900 K": [826, 628, 429, 231]}, "seebeck_coefficient_by_axis_microvolt_per_K": {"best conducting": {"300 K": [754, 556, 358, 159], "600 K": [801, 603, 404, 204], "900 K": [828, 630, 432, 232]}, "second": {"300 K": [778, 580, 382, 183], "600 K": [818, 620, 421, 220], "900 K": [839, 641, 442, 242]}, "third": {"300 K": [767, 569, 371, 179], "600 K": [828, 630, 432, 234], "900 K": [864, 665, 467, 269]}}, "conductivity_over_relaxation_time_1e18_per_ohm_m_s": {"300 K": [0.0046, 0.046, 0.46, 4.2], "600 K": [0.003, 0.03, 0.29, 2.7], "900 K": [0.0021, 0.021, 0.21, 1.9]}, "conductivity_over_relaxation_time_by_axis_1e18_per_ohm_m_s": {"best conducting": {"300 K": [0.01, 0.1, 1.0, 9.3], "600 K": [0.0063, 0.063, 0.63, 5.8], "900 K": [0.0044, 0.044, 0.43, 4.0]}, "second": {"300 K": [0.0025, 0.025, 0.25, 2.5], "600 K": [0.0019, 0.019, 0.18, 1.7], "900 K": [0.0014, 0.014, 0.13, 1.3]}, "third": {"300 K": [0.00095, 0.0095, 0.094, 0.87], "600 K": [0.00069, 0.0069, 0.069, 0.65], "900 K": [0.00055, 0.0055, 0.055, 0.52]}}, "fermi_level_below_the_valence_band_top_eV": {"300 K": [-0.17, -0.12, -0.05, 0.01], "600 K": [-0.4, -0.28, -0.16, -0.04], "900 K": [-0.64, -0.47, -0.29, -0.1]}, "conductivity_mass_in_electron_masses": {"300 K": [6.1, 6.1, 6.2, 6.7], "600 K": [9.5, 9.5, 9.6, 10], "900 K": [13, 13, 14, 14]}, "seebeck_mass_in_electron_masses": {"300 K": [7.9, 7.8, 7.8, 7.0], "600 K": [5.7, 5.7, 5.6, 5.2], "900 K": [4.7, 4.7, 4.6, 4.4]}, "highest_power_factor_over_relaxation_time_1e10_W_per_m_K2_s": {"300 K": 12, "600 K": 12, "900 K": 11}, "doping_at_that_power_factor_per_cm3": {"300 K": 8e+20, "600 K": 1e+21, "900 K": 1e+21}, "seebeck_coefficient_at_that_power_factor_microvolt_per_K": {"300 K": 185, "600 K": 210, "900 K": 237}, "gap_of_these_bands_eV": 6.01}, "ground_state": {"method": "r²SCAN", "program": "dft", "energy_above_hull_meV_per_atom": 98, "magnetic_order": "none"}, "notes_on_the_results": {"notes": ["The holes are so heavy that they may hop rather than move in bands, which the calculation assumes.", "HSE06's levels were calculated at every k-point. A rough fit to them, from r²SCAN's bands, served only to choose the first of those k-points.", "The bands have a gap of 6.01 eV, against a gap of 4.81 eV in r²SCAN with spin–orbit coupling.", "Within 0.3 eV of their top, the valence bands have maxima at the zone-boundary point k = (1, 0, 0) (one valley), at the zone-boundary point k = (1, 0, −0.5) (one valley, 0.02 eV lower), at a point near k = (0.7, 0, −0.17) (2 valleys, 0.16 eV lower) and at the zone-boundary point k = (1, 0, −0.5) (one valley, 0.20 eV lower). Here k is in the reciprocal axes of the conventional cell. Valleys with a barrier of under 15 meV between them count as one. Where two bands cross, the interpolation can make the crossing look like a valley.", "The sums count the calculated bands' states within 1.2 eV of the band edges, with BoltzTraP2's limit on the Fermi function's argument (fd._FD_XMAX) set to 60. For the second set, our script finds the mean squared velocity at each energy in bins of 0.005 meV, on up to eight randomly shifted k-meshes.", "BoltzTraP2 interpolated the bands from 190 k-points that symmetry leaves distinct, and misses further points near the edges by about 1 meV. As a check, the sums were repeated with those further points in the interpolation, with other random shifts. That changes the given tables of Seebeck coefficients and conductivities by 1% or less, with a coefficient's size taken as at least 86 μV/K and at most 500.", "The highest power factor is sought among the dopings of 10¹⁷ to 10²¹ per cm³ that give the coefficient the carriers' own sign, and leave the Fermi level within 0.5 eV of the gap. At 600 and 900 K it is still rising at one of those limits."]}, "run_times": {"this_property": ["r²SCAN+SOC single point with band energies, 4 runs (24 atoms, 3×3×3 k-mesh): from 8 s (bands at 7 k-points) to 71 s (bands at 100 k-points) on 16 vCPUs, summing to 2.7 min.", "Gaussian-process model of a hybrid's correction to the bands, 4 runs: 2 s each on 4 vCPUs (AMD EPYC), summing to 8 s.", "HSE06+SOC single point with band energies, 4 runs (24 atoms, 16 k-points, light settings): from 88 s (bands at 9 k-points) to 2.1 min (bands at 12 k-points) on 32 vCPUs (Intel Xeon), summing to 6.8 min.", "HSE06+SOC single point with band energies, 3 runs (24 atoms, 16 k-points, light settings): from 8.1 min (bands at 77 k-points) to 13 min (bands at 76 k-points) on 32 vCPUs (Intel Xeon), summing to 34 min.", "BoltzTraP2, band interpolation and Boltzmann transport, 2 runs (24 atoms, 24 bands): 40 s (190 irreducible k-points) and 46 s (230 irreducible k-points) on 4 vCPUs (Intel Xeon).", "BoltzTraP2, band interpolation and search for valleys (24 atoms, 24 bands, 190 irreducible k-points): 3 s on 4 vCPUs (Intel Xeon).", "Together these used 23 vCPU-hours."]}}